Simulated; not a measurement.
{"formula": "ZnIn2TeS3", "space_group": "P1", "property": "second-order optical susceptibility", "method": {"name": "r²SCAN perturbation theory to third order, for the electrons at low frequency with the ions held, on the structure from r²SCAN+rVV10", "program": "The DFT code, with our own scripts for the figures over directions", "known_error": "In our tests on 17 crystals with gaps over 1.5 eV in r²SCAN, a main entry was typically 15% from the one measured with infrared light and at worst 3 times it, in NaNO₂, and small entries were far rougher."}, "notes": ["The response has local fields but no excitons, and keeps r²SCAN's own gap, which is about 1.6 eV on its k-mesh, though a mesh can miss the band edges.", "d is half of χ⁽²⁾, in Voigt's notation with x along a and y in the plane of a and b. Symmetry, and Kleinman's at low frequency, gives the entries that aren't listed, and all change sign in the inverted crystal.", "A powder's d is Kurtz and Perry's root mean square over orientations, which ignores phase matching. The largest d is a size, without its sign.", "The values leave out spin–orbit coupling.", "The remaining notes are on the crystal's structure and ground state.", "The gap in r²SCAN+rVV10 is typically 20 to 30% too narrow, by our tests."], "structure": {"cell": {"a": 5.636, "b": 5.672, "c": 6.837, "alpha": 112.42, "beta": 112.2, "gamma": 91.64}, "sites": [["Zn", "1a", 0, 0, 0], ["In", "1a", 0.5124, 0.4818, 0.9941], ["In", "1a", 0.7378, 0.2176, 0.4791], ["Te", "1a", 0.1402, 0.6466, 0.703], ["S", "1a", 0.3581, 0.3534, 0.2422], ["S", "1a", 0.6344, 0.0946, 0.7533], ["S", "1a", 0.8934, 0.8575, 0.2417]], "relaxed_in": "r²SCAN+rVV10", "starting_structure": "a calculated one from the Open Quantum Materials Database"}, "values": {"powder_d_pm_per_V": 29.1, "largest_d_with_pump_and_harmonic_polarised_alike_pm_per_V": 52.3, "light_polarised_for_that_d": "at θ = 57° from z and φ = 50° from x", "d_pm_per_V": {"d14": 32.2, "d11": 9.71, "d22": 8.83, "d12": 8.26, "d23": 7.54, "d32": 4.04, "d13": -2.17, "d33": 2.06, "d31": 0.39, "d16": -0.04}, "refractive_indices_for_light_polarised": {"at θ = 69° from z and φ = 139° from x": 2.511, "at θ = 51° from z and φ = 31° from x": 2.533, "at θ = 47° from z and φ = −109° from x": 2.555}, "miller_ratio_pm_per_V": 0.183}, "ground_state": {"method": "r²SCAN+rVV10", "program": "dft", "energy_above_hull_meV_per_atom": 46, "magnetic_order": "none"}, "notes_on_the_results": {"notes": ["Miller's ratio is the powder's d over the cube of the mean linear susceptibility. The run bounds its own numerical error at 0.03 pm/V in an entry of d."]}, "run_times": {"this_property": ["r²SCAN DFPT Raman tensors and χ⁽²⁾ with their ground state (7 atoms, 4×4×4 k-mesh, 504-point k-mesh for the density and further k-points of its own for the field's response): 5.0 min on 16 vCPUs (AMD EPYC)."]}}